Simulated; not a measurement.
{"material": "amorphous Zr₅₄Hf₃₈Ba₈ oxynitride with 50% N", "nominal_atomic_percent": {"Ba": 3.15, "Hf": 14.98, "N": 30.28, "O": 30.28, "Zr": 21.29}, "how_its_cells_were_made": "The learned potential PET-MAD-S 1.6 cooled 6 melts of about 99 atoms (starting temperature 4300 to 4500 K) at 95 to 290 K/ps, with its pressure corrected to DFT's, to 45% of their starting temperature, and then to 300 K in a few ps. VASP, in r²SCAN+rVV10 without spin, then relaxed each glass's atoms and volume at 0 K. Springs kept the hot anions from pairing. So fast a quench leaves more disorder than a real glass has, and the composition may really crystallise or unmix.", "cells": 6, "density": {"method": "The volume that VASP's r²SCAN+rVV10 gave after the learned potential's quench.", "known_error": "It was 4% from the measured density (root mean square) in 45 oxide glasses and dense films.", "g_per_cm3": 7.19}, "thermal_conductivity": {"method": "Calculated by the harmonic theory of Allen and Feldman, in r²SCAN+rVV10 without spin, by our plane-wave PAW DFT code. That relaxed each cell's atoms again at its volume, to 0.003 eV/Å, and found its force constants by perturbation theory, at 500 eV and Γ. They were interpolated to 4×4×4 wavevectors, with the long-ranged forces of the Born charges. A mode's diffusivity sums its couplings to the others by the heat flux, and we gave that sum's delta function a Gaussian's standard deviation of 1.1 meV, which is four spacings of the lower half of the modes. The modes have Bose–Einstein statistics, and the structure is frozen at every temperature. Anharmonicity, the long free paths of sound waves, any electrons' heat and a film's interfaces are left out.", "known_error": "It usually reads low, and it failed its check on films. For about 55 bulk oxide glasses at room temperature, it gave a median 0.8 of the measured value, and 0.65 to 1.1 for eight in ten. About a quarter of those were measured as diffusivities, which we multiplied by our own heat capacities. For 19 oxide and nitride films the median was 0.8 too, but that range was 0.5 to 1.6, and it predicted the changes between one laboratory's films no better than assuming none. In–Zn and In–Ga–Zn oxides read 0.45 to 0.75, and no oxide of Hf or Zr could be checked. Other temperatures are nearly unchecked, and the cold values can be much lower still, as Si₃N₄'s was at 100 K.", "numerical_tests": "In tests on three to fourteen oxide cells each, other k-points, a higher cutoff or HSE06 moved the value at 300 K by under 2%. Twice the atoms moved Al₂O₃'s by 2%, and SiO₂'s by −1 ± 8%. VASP's force constants, with our own sum, agreed within 3% in two cells.", "cautions": ["Some of these results are doubtful; see the notes after them."], "at_300_k_w_per_m_k": 0.8, "its_standard_error_over_the_cells": 0.01, "by_cell_at_300_k_w_per_m_k": {"1": 0.814, "2": 0.795, "3": 0.771, "4": 0.84, "5": 0.785, "6": 0.796}, "thermal_diffusivity_at_300_k_mm2_per_s": 0.347, "by_temperature_w_per_m_k": {"100 K": 0.403, "150 K": 0.552, "200 K": 0.663, "250 K": 0.743, "300 K": 0.8, "400 K": 0.872, "500 K": 0.911, "600 K": 0.935}, "notes_on_the_results": {"cautions": ["In cell 4, some interpolated modes away from Γ are imaginary, and are left out."]}}, "minimum_thermal_conductivity": {"method": "Cahill and Pohl's formula, for comparison, with the speeds of sound from Voigt's averages of VASP's r²SCAN+rVV10 elastic constants. For those a learned potential proposed how the ions follow a strain.", "known_error": "For about 75 oxides and nitrides, the value at 300 K was a median 1.0 times the measured one, and 0.7 to 1.6 for eight in ten. Such cells' Young's moduli average about a fifth under the measured ones, so the speeds are probably a tenth low.", "longitudinal_and_transverse_speeds_km_per_s": [5.21, 2.72], "at_300_k_w_per_m_k": 0.92, "at_high_temperature_w_per_m_k": 1.0}, "thermodynamics": {"method": "Our harmonic sums over the same r²SCAN+rVV10 modes of our DFT code, at constant volume.", "known_error": "They weren't checked against measurements. They leave out anharmonicity, expansion, the glass transition and the configurational entropy.", "heat_capacity_j_per_g_k": {"100 K": 0.138, "150 K": 0.204, "200 K": 0.255, "250 K": 0.293, "300 K": 0.321, "400 K": 0.356, "500 K": 0.376, "600 K": 0.388}, "vibrational_entropy_at_300_k_j_per_k_and_mole_of_atoms": 20.7, "zero_point_energy_mev_per_atom": 66.0}, "vibrations": {"method": "Our sums over the same harmonic r²SCAN+rVV10 modes and Allen–Feldman diffusivities of our DFT code, with the cells pooled. A participation ratio is 1 where all atoms share a mode's energy equally.", "known_error": "They weren't checked against measurements. In four cells of various glasses, VASP's wavenumbers agreed within about 5 cm⁻¹ (root mean square). So small a cell describes the lowest band poorly, and overstates a localised mode's participation ratio.", "columns": ["per cent of the modes", "their mean diffusivity in mm²/s", "per cent of the conductivity at 300 K", "their mean participation ratio at Γ", "per cent of the infrared intensity at Γ, by the Born charges of every cell"], "by_wavenumber_per_cm": {"0 to 50": [1.9, 0.82, 5.9, 0.14, 0.1], "50 to 100": [8.3, 0.491, 15.1, 0.21, 0.9], "100 to 150": [10.9, 0.404, 16.0, 0.27, 1.6], "150 to 200": [9.2, 0.357, 11.6, 0.32, 3.1], "200 to 250": [8.3, 0.305, 8.6, 0.34, 5.2], "250 to 300": [7.6, 0.267, 6.6, 0.34, 10.0], "300 to 350": [6.5, 0.262, 5.3, 0.34, 14.9], "350 to 400": [6.7, 0.309, 6.0, 0.32, 14.8], "400 to 450": [6.9, 0.324, 6.0, 0.31, 13.2], "450 to 500": [7.1, 0.305, 5.4, 0.3, 11.3], "500 to 550": [6.5, 0.298, 4.4, 0.3, 9.5], "550 to 600": [5.5, 0.274, 3.1, 0.26, 6.0], "600 to 650": [3.6, 0.279, 1.9, 0.26, 3.0], "650 to 700": [3.6, 0.316, 1.9, 0.24, 2.2], "700 to 750": [3.1, 0.268, 1.2, 0.2, 1.7], "750 to 800": [2.7, 0.169, 0.6, 0.14, 1.4], "800 to 850": [1.3, 0.085, 0.1, 0.07, 0.7], "850 to 900": [0.4, 0.039, 0.0, 0.03, 0.5], "900 to 950": [0.1, 0.02, 0.0, 0.02, 0.1]}}, "dielectric_response": {"method": "Perturbation theory in r²SCAN+rVV10 by our DFT code, on a shifted 2×2×2 mesh, with the ions' part from the harmonic modes at Γ. One soft mode can dominate that part in a cell, so these are medians over every cell.", "known_error": "These weren't themselves checked against measurements. In 356 oxide cells both constants were a median 2% above those of a method in VASP, whose static constant erred by about 25% against measured oxides. That one was 1.6 to 1.8 times too high for five of nine films with much La or Zr, and only 0.4 to 0.6 of the four highest measured constants, those of Nb₂O₅, SrTa₂O₆, LaLuO₃ and a bismuth borate.", "electronic_dielectric_constant": 6.09, "static_dielectric_constant": 26.8, "mean_born_charges_e": {"Ba": 2.93, "Hf": 4.76, "N": -3.37, "O": -2.76, "Zr": 4.9}}, "notes_on_the_results": {"remarks": ["1 of the 6 melts showed Bragg peaks at first, and ended amorphous only when cooled again, faster."]}, "run_times": ["r²SCAN+rVV10 relaxation, perturbation theory with a field and Allen–Feldman sums in our DFT code, 6 runs (99 atoms): 700 to 859 s each on 16 vCPUs (AMD EPYC)."]}